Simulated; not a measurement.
{"formula": "Ca4Mn2Al2O11", "space_group": "Fmmm", "property": "refractive index and optical absorption", "method": {"name": "r²SCAN+U by independent particles, moved to HSE06's gap, without excitons, local fields, phonons or spin–orbit coupling", "program": "dft", "known_error": "Our tests don't cover a spectrum that fails its checks."}, "notes": ["HSE06 can hold up moments and open a false gap in a compound that is really a metal, as many with one d electron or a mixed valence are.", "The remaining notes are on the crystal's structure and ground state.", "In our tests on oxides, the gap in r²SCAN with a U missed measured ones by 0.5 eV on average, and was about as often too wide as too narrow.", "r²SCAN+U can choose the wrong magnetic order, or give one to a crystal that really has none."], "caution": "Some of these results are doubtful; see the notes after them.", "structure": {"cell": {"a": 7.452, "b": 7.592, "c": 29.238}, "sites": [["Ca", "16m", 0, 0.2216, 0.0711], ["Ca", "16m", 0, 0.2484, 0.1933], ["Mn", "16n", 0.2423, 0, 0.3754], ["Al", "8d", 0.25, 0, 0.25], ["Al", "8g", 0.3243, 0, 0], ["O", "8f", 0.25, 0.25, 0.25], ["O", "8h", 0, 0.3353, 0], ["O", "8i", 0, 0, 0.1316], ["O", "8i", 0, 0, 0.2411], ["O", "8i", 0, 0, 0.3927], ["O", "16j", 0.25, 0.25, 0.1215], ["O", "16n", 0.2013, 0, 0.3157], ["O", "16n", 0.2115, 0, 0.0524]], "relaxed_in": "r²SCAN+U (U = 1.7 eV on Mn)", "starting_structure": "a calculated one from the Materials Project"}, "values": {"refractive_index_at_589_nm": null, "onset_of_direct_absorption_at_1_per_μm_eV": null}, "ground_state": {"method": "r²SCAN+U", "program": "dft", "energy_above_hull_meV_per_atom": 43, "magnetic_order": "antiferromagnetic"}, "notes_on_the_results": {"notes": ["The unshifted direct gap is under 0.15 eV. The dipoles grow as one over that gap, and a shift doesn't shrink them, so the absorption near the edge can be far too high. So none of the figures in these notes is given as a value.", "Optical spectrum by independent particles, in the DFT code with r²SCAN+U, without excitons, local fields, phonons or spin–orbit coupling. Every transition is moved up by 0.95 eV, which makes the least direct gap 1.07 eV, as in HSE06. That is also its band gap.", "The transition across r²SCAN+U's least direct gap is forbidden or nearly so: its Kane energy 2|p|²/m is under 0.01 eV. The first one at that point whose mean Kane energy is 1 eV or more lies 1.92 eV higher.", "Averaged over polarisations, absorption reaches 1 per μm (10⁴ cm⁻¹) at 2.06 eV, which is 1.00 eV above the band gap of 1.07 eV, and 10 per μm at 2.68 eV. At 589 nm (2.10 eV) it is 1.1 per μm. Direct absorption that is under 1 per μm, but can still matter in a thick piece, begins at the least direct gap of 1.07 eV.", "Some polarisation reaches 1 per μm at 1.82 eV, and at 2.34 eV all of them do, a spread of 0.52 eV. By axis, it is first reached at 1.82 eV along a, 2.33 eV along b and 2.34 eV along c.", "Up to 8 eV, the mean ε₂, smoothed by 0.1 eV, has a peak of 4.1 at 4.9 eV.", "With the ions held, the mean permittivity is 4.84 in the static limit, for a long-wave index of 2.20 and a birefringence of 0.114. At 589 nm the mean refractive index is 2.45 (2.68 along a, 2.32 along b and 2.32 along c), with a birefringence of 0.366. That photon's energy lies above the direct gap, so the index there is the real part of a complex one, and can change fast with the wavelength. The mean index rises by 0.0921 from 656 to 486 nm, for an Abbe number of 15.7, which doesn't count, since the crystal absorbs at or near those wavelengths.", "Sunlight (AM1.5G) offers 45.0 mA/cm² above the band gap of 1.07 eV, of which a film 500 nm thick on a mirror, with no reflection at its front, absorbs 16.1. With only the radiative loss of a perfect absorber with that gap, the film's efficiency would be 11.1%.", "The shift exceeds the gap that it corrects, so the strength of the absorption near the edge is uncertain. In a magnet one shift for all transitions is crude, and those within an ion's own shell, which colour many such crystals, are missing.", "The remaining notes are on the crystal's structure and ground state.", "The crystal's relaxation began in space group C2/m with 38 atoms in the primitive cell, and ended within 0.03 Å of the higher symmetry of space group Fmmm."]}, "run_times": {"this_property": ["HSE06 single point with band energies (76 atoms, 6 k-points, bands at 2 k-points, spin-polarised): 99 s on 32 vCPUs (Intel Xeon).", "r²SCAN+U single point with independent-particle optics (76 atoms, 160 k-points, 80-point k-mesh for the optics, 597 bands, k·p interpolation between the k-points, spin-polarised): 21 min on 16 vCPUs (Intel Xeon).", "r²SCAN+U single point with independent-particle optics (76 atoms, 160 k-points, 1 k-point for the optics, 204 empty bands, spin-polarised): 5.5 min on 32 vCPUs (Intel Xeon).", "Together these used 9.4 vCPU-hours."]}}